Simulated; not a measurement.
{"title": "On fluorinated wurtzite ZnO(10-10), with 11.9 F per nm², one Zn atom takes 1 C₂H₅ in exchange for the surface's halide", "sort": "ligand exchange", "process": "A model of a step in thermal atomic layer etching. Materials and reagents are varied systematically, so this pair needn't be a known or workable etch.", "surface": "fluorinated wurtzite ZnO(10-10), with 11.9 F per nm². The reacting atom is one of the top Zn atoms, chosen for its bonds to F. It starts with 4 F and 1 O as neighbours, of which no F is terminal.", "notation": "Each energy is that of its equation's right side less the left, so it's negative where energy is released. What isn't in square brackets is a gas.", "series": [{"series": "On fluorides and fluorinated surfaces, a metal atom takes 1 C₂H₅ in exchange for the surface's halide", "what_changes": "the surface", "here": "fluorinated wurtzite ZnO(10-10), with 11.9 F per nm²"}, {"series": "On fluorinated wurtzite ZnO(10-10), with 11.9 F per nm², one Zn atom takes 1 of an anionic ligand in exchange for the surface's halide", "what_changes": "the ligand", "here": "C₂H₅"}, {"series": "On fluorinated wurtzite ZnO(10-10), with 11.9 F per nm², one Zn atom takes one C₂H₅ after another", "what_changes": "their number", "here": 1}], "method": {"slab": "The slab was cut from the bulk crystal, with 4 bilayers, of which the lowest 2 are held. Some of the top layer's O were each exchanged for two F, at places that were sought with the learned potential PET-MAD and ranked in r²SCAN+rVV10. That layer is an oxyfluoride, with about a quarter of the F below the surface. Its back has the same ending, which is held too. For this record DFT relaxed all but the 72 held atoms of the slab's 144 (Zn₆₄O₄₈F₃₂), in a periodic cell of 12.23 by 12.23 Å at 116° (1.34 nm²) that is 32.5 Å high.", "dft": "Plane-wave PAW DFT in our DFT code, with a cutoff of 570 eV (around which the plane waves fade out), the Γ point alone, Gaussian smearing of 0.02 eV and a dipole correction. Each gas is one molecule in a box, at the same cutoff. Structures were converged on r²SCAN+rVV10's own forces, to 0.03 eV/Å unless a doubt says otherwise, by our optimiser, in which a learned potential only chooses the next point. Each energy is then a single point with a search for lower electronic states, magnetic ones included. The values in HSE06-D3(BJ), rev-vdW-DF2, RPBE and ωB97M-V are such single points on r²SCAN+rVV10's structures, and not those methods' own minima or saddles. RPBE has no dispersion term, so can put a state that dispersion binds, as it does a large adsorbed molecule, far too high.", "search": "Each changed surface was searched with the potential PET-MAD-S 1.6, learned from r²SCAN without spin, with D3(BJ) added, in 144 to 624 relaxations from random starts, short hot dynamics, ligands placed anew and hops of anions. Only forms in which every ligand is whole and bonded to the reacting atom, and no other metal atom has moved by over 1.6 Å, were counted. Those counts include a deeper search, from new starts and with more moves of anions, for the surface without its Zn atom and 2 F. For the surface with 1 C₂H₅ on its Zn atom and 1 F fewer, DFT also relaxed a form that was found from another start. The vacancy was also searched without the limit on moves, which gained 0.1 eV at most. Molecules' shapes and spins were searched with the learned potential OrbMol-v2. DFT relaxed the lowest one or few of each, and its own lowest is given. A lower form may exist."}, "known_errors": ["This sort missed our check against the temperatures at which chlorosilanes and TiCl₄ begin to etch fluoride powders, which tests only an order. Over 17 cases, the energy of an atom's whole removal from one flat face in r²SCAN+rVV10 put 28 of 38 like pairs (74%) in the measured order, where the mark was 75% and chance gives 50%. Those cases rest on seven slabs, and no other ligand or sort of surface was tested.", "A search with twice the effort and another seed led DFT to a form of one of the changed surfaces over 0.1 eV lower in 11 of 46 repeated cases (by up to 1.33 eV). Those repeats were made without any deeper search. On halides, slabs with 1.5 to 2.1 times the atoms changed 12 cases' energies by 0.076 eV on average (2.1% of their mean size), and by at most 0.22. VASP, on the same structures and where it found the same total moments, changed 26 cases' energies by 0.035 eV on average (1.3% of their mean size), and by at most 0.18. A finer k-mesh changed 24 cases' energies by 0.007 eV on average (0.2% of their mean size), and by at most 0.08.", "With two or more ligands on the atom, one search alone can miss a far lower form. ", "Molecules and crystals passed our check of the changes between like cases, against measured or tabulated enthalpies, which include the vibrations that these energies lack. r²SCAN+rVV10's mean errors, with their shares of the enthalpies' mean size, were 0.17 eV (5%) for 19 sublimations of halides, 0.10 eV (9%) for 13 gaseous dimers and adducts, 0.31 eV (33%) for 9 gas reactions that each exchange two to four F for Cl (half of it from InF₃ alone) and 0.33 eV (35%) for 4 reactions that form gaseous acetylacetonates. In the first two groups its values mostly lie above the enthalpies. On r²SCAN+rVV10's structures the four shares were 4, 8, 50 and 52% in HSE06-D3(BJ); 11, 10, 39 and 46% in rev-vdW-DF2; 43, 42, 41 and 53% in RPBE; 4, 5, 35 and 24% in ωB97M-V.", "Energies are electronic ones, extrapolated to no smearing, with no zero-point, thermal or entropy terms and no spin–orbit coupling. They hold for this slab and coverage, and the slab's size wasn't varied for this case.", "These are differences between minima. No barrier was calculated, nor any decomposition of the ligands, and each gas is the one written molecule, though some would condense or form larger ones."], "values": [{"quantity": "energy to take up the last ligand from its acid", "definition": "[the starting surface] + C₂H₆ → [the surface with 1 C₂H₅ on its Zn atom and 1 F fewer] + HF", "eV": {"r²SCAN+rVV10": 1.33, "HSE06-D3(BJ)": 1.31, "rev-vdW-DF2": 1.16, "RPBE": 1.21}, "agreement": "The 3 methods with dispersion agree on the sign, and span 0.17 eV, or 13% of r²SCAN+rVV10's value. RPBE, without dispersion, has the same sign as r²SCAN+rVV10."}, {"quantity": "energy for the atom to leave with its ligands", "definition": "[the surface with 1 C₂H₅ on its Zn atom and 1 F fewer] → [the surface without its Zn atom and 2 F] + ZnF(C₂H₅)", "eV": {"r²SCAN+rVV10": 2.15, "HSE06-D3(BJ)": 1.94, "rev-vdW-DF2": 1.69, "RPBE": 0.88}, "agreement": "The 3 methods with dispersion agree on the sign, and span 0.46 eV, or 21% of r²SCAN+rVV10's value. RPBE, without dispersion, has the same sign as r²SCAN+rVV10."}, {"quantity": "energy for the atom to leave as its plain halide", "definition": "[the starting surface] → [the surface without its Zn atom and 2 F] + ZnF₂", "eV": {"r²SCAN+rVV10": 2.76, "HSE06-D3(BJ)": 2.6, "rev-vdW-DF2": 2.21, "RPBE": 1.41, "ωB97M-V": 2.68}, "agreement": "The 4 methods with dispersion agree on the sign, and span 0.55 eV, or 20% of r²SCAN+rVV10's value. RPBE, without dispersion, has the same sign as r²SCAN+rVV10."}, {"quantity": "energy of the whole removal from this site", "definition": "[the starting surface] + C₂H₆ → [the surface without its Zn atom and 2 F] + ZnF(C₂H₅) + HF", "eV": {"r²SCAN+rVV10": 3.48, "HSE06-D3(BJ)": 3.25, "rev-vdW-DF2": 2.85, "RPBE": 2.08, "ωB97M-V": 3.38}, "agreement": "The 4 methods with dispersion agree on the sign, and span 0.63 eV, or 18% of r²SCAN+rVV10's value. RPBE, without dispersion, has the same sign as r²SCAN+rVV10."}, {"quantity": "energy to take up the last ligand from another reagent", "definition": "[the starting surface] + Zn(C₂H₅)₂ → [the surface with 1 C₂H₅ on its Zn atom and 1 F fewer] + ZnF(C₂H₅)", "eV": {"r²SCAN+rVV10": 0.01, "HSE06-D3(BJ)": 0.09, "rev-vdW-DF2": -0.11, "RPBE": -0.08}, "agreement": "The 3 methods with dispersion disagree on the sign, and span 0.20 eV."}, {"quantity": "energy of the whole removal from this site by that reagent", "definition": "[the starting surface] + Zn(C₂H₅)₂ → [the surface without its Zn atom and 2 F] + 2 ZnF(C₂H₅)", "eV": {"r²SCAN+rVV10": 2.16, "HSE06-D3(BJ)": 2.03, "rev-vdW-DF2": 1.58, "RPBE": 0.8, "ωB97M-V": 2.12}, "agreement": "The 4 methods with dispersion agree on the sign, and span 0.58 eV, or 27% of r²SCAN+rVV10's value. RPBE, without dispersion, has the same sign as r²SCAN+rVV10."}], "notes": ["With 1 C₂H₅, 1 of the surface's own O has changed site. That state's energy includes this, on which the methods can differ much.", "With 1 C₂H₅, the Zn atom has moved 4.5 Å from its site, and is already partly removed.", "Around the vacancy, 1 of the surface's own O has changed site. That state's energy includes this, on which the methods can differ much."], "states": {"about": "All of these are r²SCAN+rVV10's, unless a key names another method. An atom's number is its place in the cell, and a bonded neighbour is any atom within about 1.3 times the sum of the covalent radii. A slab's gap and edges are those of the whole thin slab at its k-points, surface states and underside included, so they aren't the material's own. Where a molecule has no bound empty level, its LUMO is a state of its box. The dipole is the whole cell's, and is positive where its positive end is on top. Numbers differ from state to state. Positions are those of the reacting atom, its ligands and their bonded neighbours, or of the atoms around a vacancy, with the vacuum along +z.", "each": [{"state": "the starting surface", "formula": "Zn₆₄O₄₈F₃₂", "bonded_neighbours_Å": {"Zn131": "F139 1.92, F144 1.94, F122 2.08, F107 2.23, O117 2.01"}, "bonds_that_tie_it_to_the_surface_Å": {"Zn131": [1.92, 1.94, 2.01, 2.08, 2.23]}, "bader_charges_e": {"Zn131": 1.46}, "gap_eV": {"r²SCAN+rVV10": 1.79, "HSE06-D3(BJ)": 3.08}, "band_edges_from_the_vacuum_eV": {"r²SCAN+rVV10": {"highest_filled": -7.93, "lowest_empty": -6.14}, "HSE06-D3(BJ)": {"highest_filled": -8.88, "lowest_empty": -5.8}}, "dipole_e_Å": -0.04, "positions_Å": "F107 -1.09 4.79 15.83; O117 0.61 7.13 16.27; F122 1.87 4.48 16.88; Zn131 0.19 5.58 17.47; F139 -0.90 4.21 18.26; F144 0.99 6.71 18.82"}, {"state": "the surface with 1 C₂H₅ on its Zn atom and 1 F fewer", "formula": "Zn₆₄C₂H₅O₄₈F₃₁", "other_starts_relaxed_by_dft_lie_higher_by_eV": [0.17, 0.28, 0.28, 0.3, 0.31], "bonded_neighbours_Å": {"Zn131": "C144 1.94, F139 1.98, F140 2.27, O127 2.07"}, "bonds_that_tie_it_to_the_surface_Å": {"Zn131": [1.98, 2.07, 2.27]}, "ligands'_bonds_to_metal_atoms_Å": ["C₂H₅: C144–Zn131 1.94"], "rise_from_its_starting_place_Å": 1.63, "bader_charges_e": {"Zn131": 1.06, "C144": -0.27, "sum over the ligands": -0.25}, "gap_eV": {"r²SCAN+rVV10": 0.73, "HSE06-D3(BJ)": 1.38}, "band_edges_from_the_vacuum_eV": {"r²SCAN+rVV10": {"highest_filled": -6.59, "lowest_empty": -5.86}, "HSE06-D3(BJ)": {"highest_filled": -7.05, "lowest_empty": -5.67}}, "dipole_e_Å": 0.17, "positions_Å": "O127 -4.22 4.35 17.21; Zn131 -3.62 3.78 19.10; F139 -1.83 4.15 18.35; F140 -2.89 1.68 18.66; C144 -4.50 3.81 20.83; C145 -3.54 3.46 21.96; H146 -5.33 3.11 20.76; H147 -4.94 4.80 20.97; H148 -2.71 4.17 22.04; H149 -3.10 2.46 21.82; H150 -4.06 3.45 22.92"}, {"state": "C₂H₆", "formula": "C₂H₆", "bonded_neighbours_Å": {"H1": "C2 1.09"}, "bader_charges_e": {"H1": -0.02, "C2": 0.06}}, {"state": "HF", "formula": "HF", "bonded_neighbours_Å": {"H1": "F2 0.92"}, "bader_charges_e": {"H1": 0.72, "F2": -0.72}}, {"state": "the surface without its Zn atom and 2 F", "formula": "Zn₆₃O₄₈F₃₀", "other_starts_relaxed_by_dft_lie_higher_by_eV": [0.12, 0.54, 0.57], "bonded_neighbours_Å": {"F141": "Zn113 2.04, Zn101 2.05, Zn132 2.16", "F122": "Zn110 1.92, Zn115 1.98", "Zn113": "O126 1.84, O97 1.94, F124 1.99, F141 2.04", "Zn112": "O127 1.84, O95 1.94, F124 1.99, F106 2.04", "Zn101": "O99 1.93, O79 1.94, O76 1.96, F141 2.05", "Zn135": "O128 1.86, O120 1.96, F139 1.93, F106 2.23", "Zn91": "O78 1.94, O96 1.94, O76 1.95, F106 2.04", "O117": "Zn90 1.93, Zn109 1.94, Zn132 1.97, Zn130 2.05"}, "gap_eV": {"r²SCAN+rVV10": 1.8, "HSE06-D3(BJ)": 3.09}, "dipole_e_Å": 0.03, "positions_Å": "Zn91 -0.54 4.08 14.19; Zn101 1.22 6.85 14.25; Zn112 -2.98 5.39 16.13; Zn113 -1.09 8.41 16.19; O117 2.30 10.07 16.04; F122 2.46 4.15 17.10; Zn135 -1.55 2.36 17.23; F141 0.70 7.43 16.14"}, {"state": "ZnF(C₂H₅)", "formula": "ZnC₂H₅F", "bonded_neighbours_Å": {"Zn1": "F2 1.74, C3 1.90"}, "bader_charges_e": {"Zn1": 0.99, "F2": -0.72, "C3": -0.27}, "homo_lumo_gap_eV": {"r²SCAN+rVV10": 6.22, "HSE06-D3(BJ)": 6.74}, "positions_Å": "Zn1 7.99 8.64 7.79; F2 6.54 9.31 7.13; C3 9.59 7.90 8.52; C4 10.61 7.45 7.47; H5 9.30 7.06 9.16; H6 10.03 8.66 9.18; H7 10.21 6.67 6.82; H8 11.50 7.04 7.95; H9 10.94 8.27 6.83"}, {"state": "ZnF₂", "formula": "ZnF₂", "bonded_neighbours_Å": {"Zn1": "F3 1.71, F2 1.71"}, "bader_charges_e": {"Zn1": 1.36, "F3": -0.68}}, {"state": "Zn(C₂H₅)₂", "formula": "ZnC₄H₁₀", "bonded_neighbours_Å": {"Zn1": "C2 1.93, C9 1.93"}, "bader_charges_e": {"Zn1": 0.78, "C9": -0.31}}]}, "run_times": ["r²SCAN+rVV10 relaxation in our DFT code, with the learned potential PET-MAD choosing the steps, 14 runs (141 to 150 atoms): 41 to 212 s each on 16 vCPUs (AMD EPYC, AMD EPYC 9755, Intel Xeon, Intel Xeon 6975P-C).", "r²SCAN+rVV10 single point in our DFT code, with a search for lower electronic states, 14 runs (141 to 150 atoms): 67 to 197 s each on 16 vCPUs (AMD EPYC, AMD EPYC 9755, Intel Xeon, Intel Xeon 6975P-C).", "search for low forms with the learned potential PET-MAD and D3(BJ), 6 runs (141 to 150 atoms): 967 to 4,819 s each on 16 vCPUs (AMD EPYC, Intel Xeon).", "search for low forms with the learned potential PET-MAD and D3(BJ) (144 atoms): 1,918 s on 32 vCPUs (AMD EPYC).", "rev-vdW-DF2 single point in our DFT code, with a search for lower electronic states, 4 runs (141 to 150 atoms): 48 to 90 s each on 16 vCPUs (AMD EPYC, Intel Xeon 6975P-C).", "RPBE single point in our DFT code, with a search for lower electronic states, 4 runs (141 to 150 atoms): 33 to 129 s each on 16 vCPUs (AMD EPYC, AMD EPYC 9R45).", "HSE06-D3(BJ) single point in our DFT code, with a search for lower electronic states (144 atoms): 15 s on one H200.", "ωB97M-V single point in our DFT code, with a search for lower electronic states (144 atoms): 29 s on one H200.", "HSE06-D3(BJ) single point in our DFT code, with a search for lower electronic states (150 atoms): 29 s on one H100.", "search for a molecule's low forms with the learned potential OrbMol-v2, 5 runs (2 to 15 atoms): 10 to 43 s each on 8 vCPUs (AMD EPYC, Intel Xeon).", "r²SCAN+rVV10 relaxation of a molecule in our DFT code, with the learned potential OrbMol-v2 choosing the steps, 5 runs (2 to 15 atoms): 12 to 21 s each on 16 vCPUs (AMD EPYC).", "r²SCAN+rVV10 single point of a molecule in our DFT code, with a search for lower electronic states, 5 runs (2 to 15 atoms): 30 to 51 s each on 8 vCPUs (AMD EPYC).", "rev-vdW-DF2 single point of a molecule in our DFT code, with a search for lower electronic states, 5 runs (2 to 15 atoms): 16 to 36 s each on 8 vCPUs (AMD EPYC).", "RPBE single point of a molecule in our DFT code, with a search for lower electronic states, 5 runs (2 to 15 atoms): 9 to 18 s each on 8 vCPUs (AMD EPYC).", "HSE06-D3(BJ) single point of a molecule in our DFT code, with a search for lower electronic states, 3 runs (2 to 8 atoms): 19 to 24 s each on 8 vCPUs (AMD EPYC).", "ωB97M-V single point of a molecule in our DFT code, with a search for lower electronic states, 3 runs (2 to 8 atoms): 60 to 66 s each on 8 vCPUs (AMD EPYC).", "HSE06-D3(BJ) single point in our DFT code, with a search for lower electronic states, 2 runs (141 atoms): 345 to 509 s each on 16 vCPUs (AMD EPYC, Intel Xeon).", "ωB97M-V single point in our DFT code, with a search for lower electronic states, 2 runs (141 atoms): 937 to 1,202 s each on 16 vCPUs (AMD EPYC).", "HSE06-D3(BJ) single point of a molecule in our DFT code, with a search for lower electronic states, 2 runs (9 to 15 atoms): 10 to 13 s each on one H200.", "ωB97M-V single point of a molecule in our DFT code, with a search for lower electronic states, 2 runs (9 to 15 atoms): 15 to 20 s each on one H200."]}